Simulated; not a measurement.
{"formula": "C7H4N2O2", "space_group": "P2_12_12_1", "property": "band gap", "method": {"name": "HSE06, without phonons or spin–orbit coupling, but for the values that name the coupling", "program": "dft", "known_error": ""}, "notes": ["HSE06's band edges were sought on its k-mesh, at points where the ground state's bands lie at or near their edges, and where its own levels pointed to a narrower gap. So a place that symmetry doesn't fix is usually taken from those bands, and is only rough.", "Coordinates of k are in the reciprocal axes of the conventional cell."], "values": {"band_gap_eV": 3.74, "gap_type": "direct", "valence_top_at": "near k = (0.48, 0.45, 0.17)", "conduction_bottom_at": "near k = (0.48, 0.45, 0.17)", "least_direct_gap_eV": 3.74, "band_gap_with_spin_orbit_eV": 3.74}, "structure": {"cell": {"a": 4.993, "b": 5.971, "c": 21.199}, "sites": [["C", "4a", 0.0241, 0.2471, 0.0991], ["C", "4a", 0.0219, 0.3542, 0.7919], ["C", "4a", 0.0195, 0.0561, 0.3261], ["C", "4a", 0.0975, 0.8459, 0.3485], ["C", "4a", 0.1837, 0.6696, 0.1432], ["C", "4a", 0.227, 0.3611, 0.0684], ["C", "4a", 0.1974, 0.4298, 0.5909], ["H", "4a", 0.0423, 0.5849, 0.4174], ["H", "4a", 0.1202, 0.1262, 0.2853], ["H", "4a", 0.1749, 0.7116, 0.5278], ["H", "4a", 0.2524, 0.8314, 0.1596], ["O", "4a", 0.0702, 0.6197, 0.9236], ["O", "4a", 0.137, 0.907, 0.9838], ["N", "4a", -0.0181, 0.3103, 0.5589], ["N", "4a", 0.1999, 0.2661, 0.8178]], "relaxed_in": "r²SCAN+rVV10", "starting_structure": "a measured one from the Crystallography Open Database"}, "ground_state": {"method": "r²SCAN+rVV10", "program": "dft", "energy_above_hull_meV_per_atom": 547, "band_gap_eV": 2.96, "magnetic_order": "none"}, "notes_on_the_results": {"notes": ["Spin–orbit coupling doesn't change the gap in r²SCAN on this structure, and so is taken not to change HSE06's."]}, "run_times": {"this_property": ["HSE06 single point with band energies (60 atoms, 18 k-points, bands at 9 k-points): 63 s on 32 vCPUs (Intel Xeon).", "r²SCAN single point (60 atoms, 16 k-points): 33 s on 4 vCPUs (Intel Xeon).", "r²SCAN single point (60 atoms, 60 k-points): 12 s on 16 vCPUs (AMD EPYC).", "r²SCAN single point with band energies, 6 runs (60 atoms, 16 k-points): from 7 s (bands at 8 k-points) to 54 s (bands at 38 k-points) on 16 vCPUs, summing to 3.3 min.", "r²SCAN+SOC single point with band energies (60 atoms, 16 k-points, with a search for the band edges over many further k-points): 3.0 min on 16 vCPUs (Intel Xeon).", "Together these used 2.3 vCPU-hours.", "Of these, the runs added for a study of the band edges with spin–orbit coupling (methods run: r²SCAN, r²SCAN+SOC) used 1.8 vCPU-hours.", "A calculation may also rest on runs that weren't added for it."]}}